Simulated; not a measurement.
{"formula": "YFeSn2", "space_group": "P-1", "property": "Bader charges", "method": {"name": "r²SCAN, with Bader's analysis of the density", "program": "our DFT code", "known_error": "In our tests on over 100 crystals, our DFT code's and VASP's mean charges of an element differed by 0.01 e in the median, and by about 0.3 e at most, in perchlorates, where our DFT code's match a calculation with all the electrons."}, "notes": ["Sites are numbered by element in the order of the structure's list, and are given only where an element's atoms differ by 0.05 e or more.", "A Bader charge is not an oxidation state: in a salt it's usually smaller, and in an alloy it also counts how the atoms share the space.", "Our own script averages the atoms' charges, and gives any maximum of the density on a bond between two like atoms of a non-metal or metalloid to those atoms.", "Electrons between the atoms, as in an electride, count as an atom's unless the density has a maximum there.", "The values leave out spin–orbit coupling.", "The remaining notes are on the crystal's structure and ground state.", "r²SCAN puts the magnetic metals Cr, Fe and Co too low in energy beside many of their compounds, so one that has been made can seem unstable, most of all where that element is among its competing phases.", "r²SCAN can give a metal moments that are too large, or that the real one lacks, and can choose the wrong order."], "values": {"mean_charges_e": {"Y": 1.64, "Fe": -0.34, "Sn": -0.65}, "charges_of_unlike_sites_e": {"Sn1": -0.76, "Sn2": -0.54}, "mean_basin_volumes_Å3": {"Y": 17.8, "Fe": 17.3, "Sn": 29.2}}, "structure": {"cell": {"a": 4.399, "b": 4.544, "c": 9.437, "alpha": 82.76, "beta": 89.94, "gamma": 89.35}, "sites": [["Y", "2i", 0.247, 0.2077, 0.2607], ["Fe", "2i", 0.2281, 0.3283, 0.8475], ["Sn", "2i", 0.2466, 0.3375, 0.5811], ["Sn", "2i", 0.26, 0.7682, 0.9991]], "relaxed_in": "r²SCAN", "starting_structure": "a guess, made by putting other elements into a known structure and scaling its cell"}, "ground_state": {"method": "r²SCAN", "program": "our DFT code", "energy_above_hull_meV_per_atom": 227, "magnetic_order": "antiferromagnetic"}, "notes_on_the_results": {"notes": ["The remaining notes are on the crystal's structure and ground state.", "The crystal's relaxation began in space group Cmcm with 8 atoms in the primitive cell, and didn't keep that symmetry."]}, "run_times": {"this_property": ["Our DFT code, r²SCAN single point with Bader charges (16 atoms, 280 k-points, spin-polarised): 89 s on 16 vCPUs (AMD EPYC)."]}}